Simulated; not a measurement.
{"formula": "LiSeF5", "space_group": "Cc", "property": "effective masses", "method": {"name": "r²SCAN without spin–orbit coupling or phonons, as the bare bands' conductivity masses, averaged over each edge's carriers at 300 K", "program": "The DFT code and BoltzTraP2 26.3.1"}, "notes": ["A carrier's mass is the harmonic mean over directions.", "The distance to the next band is the least at one k-point, among the states within 0.1 eV of the edge.", "Values are capped at 50 mₑ. A heavier mass is only rough, and the interpolation's noise can make it far too light.", "Coordinates of k are in the reciprocal axes of the conventional cell.", "The remaining notes are on the crystal's structure and ground state.", "The gap of a halide in r²SCAN is typically 25 to 35% too narrow, by our tests."], "caution": "Some of these results are doubtful; see the notes after them.", "values": {"electron_mass_mₑ": 3.4, "electron_masses_by_direction_mₑ": {"at 4° from [101]": 1.4, "at 18° from [10−1]": 9.3, "along b": 23}, "electron_density_of_states_mass_mₑ": 7.4, "effective_density_of_conduction_states_at_300_K_per_cm3": 5e+20, "conduction_bottom_at": "zone-boundary point k = (0.5, 0.5, −0.5)", "distance_to_the_next_conduction_band_eV": 0.34, "hole_mass_mₑ": 10, "hole_masses_by_direction_mₑ": {"at 3° from [10−1]": 4.0, "at 11° from [101]": 38, "along b": "over 50"}, "hole_density_of_states_mass_mₑ": 18, "effective_density_of_valence_states_at_300_K_per_cm3": 1.9e+21, "valence_top_at": "Γ", "distance_to_the_next_valence_band_eV": 0.0}, "structure": {"cell": {"a": 8.837, "b": 6.774, "c": 7.077, "beta": 112.14}, "sites": [["Li", "4a", 0, 0.156, 0], ["Se", "4a", 0.224, 0.2759, 0.724], ["F", "4a", 0.0928, 0.3332, 0.8723], ["F", "4a", 0.1459, 0.0149, 0.6926], ["F", "4a", 0.3274, 0.4807, 0.3039], ["F", "4a", 0.3883, 0.2027, 0.6329], ["F", "4a", 0.3586, 0.1935, 0.9544]], "relaxed_in": "r²SCAN", "starting_structure": "a calculated one from the Alexandria database"}, "ground_state": {"method": "r²SCAN", "program": "dft", "energy_above_hull_meV_per_atom": 14, "magnetic_order": "none"}, "notes_on_the_results": {"notes": ["Holes, whose edge lies at Γ: 4.00 mₑ at 3° from [10−1], 38.5 at 11° from [101] and 71 along b, with a harmonic mean of 10.3. Their density-of-states mass, with all bands and valleys, is 18.1 mₑ. At the edge's own wavevector, the next band lies 0.37 eV lower. Among the states within 0.1 eV of the edge, that vertical distance falls to zero.", "The remaining notes are on the crystal's structure and ground state.", "The crystal's relaxation moved far from the starting structure."], "on_the_method": {"known_error": "We have no test on bands as narrow as its electrons' and holes', whose masses depend strongly on the functional, and whose real carriers often hop as small polarons."}}, "run_times": {"this_property": ["r²SCAN single point with band energies, 5 runs (14 atoms, 48 k-points): from 8 s (bands at 88 k-points) to 26 s (bands at 320 k-points) on 16 vCPUs (AMD EPYC), summing to 74 s.", "BoltzTraP2, band interpolation and Boltzmann transport (14 atoms, 4 bands, 606 irreducible k-points): 10 s on 4 vCPUs (AMD EPYC).", "Together these used 20 vCPU-minutes."]}}